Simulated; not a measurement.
{"formula": "NaHSO4·H2O", "space_group": "Cc", "property": "effective masses", "method": {"name": "r²SCAN without spin–orbit coupling or phonons, as the bare bands' conductivity masses, averaged over each edge's carriers at 300 K", "program": "The DFT code and BoltzTraP2 26.3.1", "known_error": "We have no test on bands as narrow as its holes', whose masses depend strongly on the functional, and whose real carriers often hop as small polarons, while in our tests the electrons' masses of 12 semiconductors were 8% off HSE06's."}, "notes": ["A carrier's mass is the harmonic mean over directions.", "The distance to the next band is the least at one k-point, among the states within 0.1 eV of the edge.", "Values are capped at 50 mₑ. A heavier mass is only rough, and the interpolation's noise can make it far too light.", "The remaining notes are on the crystal's structure and ground state.", "The gap in r²SCAN is typically 20 to 30% too narrow, by our tests."], "values": {"electron_mass_mₑ": 0.55, "electron_masses_by_direction_mₑ": {"at 2° from [10−1]": 0.53, "across that direction": 0.56}, "electron_density_of_states_mass_mₑ": 0.55, "effective_density_of_conduction_states_at_300_K_per_cm3": 1e+19, "conduction_bottom_at": "Γ", "distance_to_the_next_conduction_band_eV": 2.48, "hole_mass_mₑ": 13, "hole_masses_by_direction_mₑ": {"at 7° from a": 9.5, "along b": 9.6, "at 7° from the normal to the ab plane": "over 50"}, "hole_density_of_states_mass_mₑ": 13, "effective_density_of_valence_states_at_300_K_per_cm3": 1.2e+21, "valence_top_at": "Γ", "distance_to_the_next_valence_band_eV": 0.0}, "structure": {"cell": {"a": 7.78, "b": 7.724, "c": 7.972, "beta": 117.27}, "sites": [["Na", "4a", 0, 0.0269, 0], ["H", "4a", 0.0531, 0.2599, 0.2955], ["H", "4a", 0.342, 0.3016, 0.7125], ["H", "4a", 0.3827, 0.0402, 0.4963], ["S", "4a", 0.0174, 0.3818, 0.7487], ["O", "4a", 0.0895, 0.2417, 0.6767], ["O", "4a", 0.1592, 0.4815, 0.3383], ["O", "4a", 0.3399, 0.0321, 0.0749], ["O", "4a", 0.4291, 0.1797, 0.3651], ["O", "4a", 0.4729, 0.3433, 0.7513]], "relaxed_in": "r²SCAN", "starting_structure": "a measured one from the Crystallography Open Database"}, "ground_state": {"method": "r²SCAN", "program": "dft", "energy_above_hull_meV_per_atom": 0, "magnetic_order": "none"}, "notes_on_the_results": {"notes": ["Holes, whose edge lies at Γ: 9.50 mₑ at 7° from a, 9.57 along b and 60 at 7° from the normal to the ab plane, with a harmonic mean of 13.2. Their density-of-states mass, with all bands and valleys, is 13.3 mₑ. At the edge's own wavevector, the next band lies 0.10 eV lower. Among the states within 0.1 eV of the edge, that vertical distance falls to zero."]}, "run_times": {"this_property": ["r²SCAN single point with band energies, 5 runs (20 atoms, 45 k-points): from 9 s (bands at 70 k-points) to 28 s (bands at 320 k-points) on 16 vCPUs (AMD EPYC), summing to 83 s.", "BoltzTraP2, band interpolation and Boltzmann transport (20 atoms, 5 bands, 448 irreducible k-points): 6 s on 4 vCPUs (AMD EPYC).", "Together these used 23 vCPU-minutes."]}}